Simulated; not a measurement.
{"formula": "BaAg2Al4", "space_group": "Cmmm", "property": "orbital make-up of the electronic states", "method": {"name": "r²SCAN, with Löwdin's projections of the states", "program": "our DFT code", "known_error": "In our tests on 61 crystals, our DFT code and VASP agreed within 0.05 eV on a centre and 1 point on a share nine times in ten, but another choice of orbitals often changes a share by 10 to 60% of itself, and typically moves a centre by 0.1 eV, or by 0.3 for an early metal's d and 0.7 for a metal's p."}, "notes": ["Our DFT code projects the states on free atoms' orbitals, made orthogonal by Löwdin's method, and our own script averages over energy, so counts and shares are approximate.", "A shell's centre is the mean energy of the middle 80% of its filled states, over all its element's atoms, and its marks are the means around their 10% and 90% points. Its count includes its share of the bonds, so a formally empty shell has one too.", "Energies are from the Fermi level, and states are counted down to −12 eV, or −17 for Ba 5p and Al 3p. A shell may have gaps between its marks, so its centre is a mean and needn't be a level. Weight in a distant band can pull a mark far out, and the centre too.", "Densities of states are of both spins, and are converged to about 5%, except beside narrow peaks and in dips. Those at the Fermi level are averaged over about 0.1 eV, so beside a steep edge they take in its tail.", "The rest of the states lies in shells that aren't named, such as most elements' outer s, or in no orbital, as between the atoms. Most metals' empty p shells aren't projected on, so their neighbours' counts and shares take in part of that weight.", "The empty d shell of Ba is projected on for the shares, and not for the counts.", "The d shell of Ba is wide enough to take in part of the neighbours' states, so its weight at the Fermi level can be too high.", "These states are calculated without spin–orbit coupling, which would split Ba 5p."], "structure": {"cell": {"a": 4.406, "b": 15.893, "c": 4.292}, "sites": [["Ba", "2a", 0, 0, 0], ["Ag", "4j", 0, 0.4049, 0.5], ["Al", "4i", 0, 0.306, 0], ["Al", "4j", 0, 0.1908, 0.5]], "relaxed_in": "r²SCAN", "starting_structure": "a calculated one from the Alexandria database"}, "values": {"filled_shells": {"Ba 5p": {"electrons_per_atom": 6.0, "centre_eV": -13.51, "lower_mark_eV": -13.7, "upper_mark_eV": -12.8}, "Ag 4d": {"electrons_per_atom": 9.8, "centre_eV": -5.49, "lower_mark_eV": -6.1, "upper_mark_eV": -4.5}, "Al 3p": {"electrons_per_atom": 2.2, "centre_eV": -3.57, "lower_mark_eV": -7.9, "upper_mark_eV": -0.6}}, "states_at_the_fermi_level_per_eV_per_atom": 0.38, "mean_states_per_eV_per_atom_in_ranges_from_the_fermi_level": {"−1.5 to 0 eV": 0.41, "−0.3 to 0 eV": 0.4, "0 to 0.3 eV": 0.35, "0 to 1.5 eV": 0.35}, "shares_at_the_fermi_level_percent": {"Al 3p": 47, "Ba 5d": 18, "Ag 4d": 4, "the rest": 30}, "states_at_the_fermi_level_per_eV_per_atom_of_its_element": {"Ba 5d": 0.49, "Ag 4d": 0.058, "Al 3p": 0.32}}, "ground_state": {"method": "r²SCAN", "program": "our DFT code", "energy_above_hull_meV_per_atom": 100, "magnetic_order": "none"}, "notes_on_the_results": {"notes": ["Within 1.5 eV of the Fermi level the density of states, per eV and atom and averaged over about 0.1 eV, is highest (0.44) at +0.55 eV. Within 1.5 eV of the Fermi level it is lowest (0.31) at +1.20 eV."]}, "run_times": {"this_property": ["Our DFT code, r²SCAN single point with density of states, 2 runs (7 atoms, 648 k-points, 3,840-point k-mesh for the density of states): 21 to 23 s each on 16 vCPUs (AMD EPYC).", "Of these, the runs added for the analysis of the shells (methods run: r²SCAN) used 6.1 vCPU-minutes.", "Of these, the runs added for the analysis of the Fermi level (methods run: r²SCAN) used 5.6 vCPU-minutes.", "A calculation may also rest on runs that weren't added for it."]}}